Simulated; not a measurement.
{"formula": "HfVPt6", "space_group": "P4/mmm", "property": "magnetic ground state among collinear orders", "method": {"name": "r²SCAN", "program": "dft", "known_error": "On metals of V to Ni other than oxides and halides in our tests, it told rightly whether a magnet has a net moment or is an antiferromagnet in 82 of 96, made strong magnets' net moments 14% too large on average, and gave moments to 13 of 22 that have no magnetic order. Its competing phases and elements may have used any of our builds. Put on one zero, their energies agreed within 0.13 meV per atom in nine of ten, but about one magnetic run in fifty ended in another state."}, "notes": ["The moments are spins alone, and a site's is that within a sphere whose radius is about 0.4 of its atom's shortest bond.", "A label such as Pt2 counts that element's sites, in the structure's order.", "The values with spin–orbit coupling rest on a further run, with no atom moved and the spins started along c. All the others leave it out.", "The polarisation is averaged over about 0.1 eV.", "Moments that are too large can reverse the polarisation's sign, as they do in iron.", "In our tests r²SCAN made most magnetic metals' net moments too large, a few by over half. A weak moment can be several times too large, and even a large one may not be real."], "caution": "Some of these results are doubtful; see the notes after them.", "structure": {"cell": {"a": 3.959, "c": 7.91}, "sites": [["Hf", "1a", 0, 0, 0], ["V", "1b", 0, 0, 0.5], ["Pt", "1c", 0.5, 0.5, 0], ["Pt", "1d", 0.5, 0.5, 0.5], ["Pt", "4i", 0, 0.5, 0.2551]], "relaxed_in": "r²SCAN", "starting_structure": "a calculated one from the Alexandria database"}, "values": {"magnetic_order": "ferromagnetic", "kind_of_order_is_decided_in_this_method": true, "net_moment_μB_per_formula_unit": 1.59, "magnetisation_T": 0.15, "site_moments_μB": {"V": 1.73, "Pt2": -0.05, "Pt3": -0.04}, "spin_polarisation_at_fermi_level_percent": 41, "with_spin_orbit": {"sizes_of_spin_moments_μB": {"V": 1.69}, "net_spin_moment_μB_per_formula_unit": 1.55}, "without_it_on_the_same_k_points": {"sizes_of_spin_moments_μB": {"V": 1.71}, "net_spin_moment_μB_per_formula_unit": 1.55}, "list_of_orders": [{"order": "parallel spins", "energy_meV_per_magnetic_atom": 0}, {"order": "spins opposed in none of the V–V pairs at 3.96 Å and all at 7.91 Å", "energy_meV_per_magnetic_atom": 11.3}, {"order": "spins opposed in 1/4 of the V–V pairs at 3.96 Å and all at 7.91 Å", "energy_meV_per_magnetic_atom": 44}, {"order": "spins opposed in half of the V–V pairs at 3.96 Å and all at 7.91 Å", "energy_meV_per_magnetic_atom": 68}, {"order": "spins opposed in all of the V–V pairs at 3.96 Å and all at 7.91 Å", "energy_meV_per_magnetic_atom": 70}]}, "ground_state": {"method": "r²SCAN", "program": "dft", "energy_above_hull_meV_per_atom": 16}, "notes_on_the_results": {"notes": ["By their coarse meshes of k-points, the list's energies can be several meV off.", "This is the lowest state found from eight collinear starts. The list's distances and energies, per V, are from rougher runs with fewer k-points, on the structure relaxed from parallel spins. With the full k-points, and relaxed only where that promised a gain, the best other state lies 10.1 meV per V higher. The list leaves out further states, from +68 up."]}}